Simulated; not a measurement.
{"formula": "TiRuIr6", "space_group": "P4/mmm", "property": "band gap", "method": {"name": "HSE06, without phonons or spin–orbit coupling", "program": "dft", "known_error": "In our tests HSE06 closed several narrow gaps, of up to 0.3 eV, and an optical one of 0.75 eV. A zero can also be false where the real crystal has a lower symmetry."}, "values": {"band_gap_eV": 0.0, "band_gap_with_spin_orbit_eV": null}, "structure": {"cell": {"a": 5.433, "c": 3.845}, "sites": [["Ti", "1a", 0, 0, 0], ["Ru", "1c", 0.5, 0.5, 0], ["Ir", "2f", 0, 0.5, 0], ["Ir", "4k", 0.2538, 0.2538, 0.5]], "relaxed_in": "r²SCAN", "starting_structure": "a calculated one from the Alexandria database"}, "ground_state": {"method": "r²SCAN", "program": "dft", "energy_above_hull_meV_per_atom": 39, "band_gap_eV": 0.0, "band_gap_with_spin_orbit_eV": 0.0, "magnetic_order": "none"}, "notes_on_the_results": {"notes": ["HSE06 with spin–orbit coupling wasn't run, since so plain a metal would have no gap with it either."]}, "run_times": {"this_property": ["HSE06 single point with band energies (8 atoms, 175 k-points, bands at 9 k-points): 17 s on 16 vCPUs (AMD EPYC)."]}}